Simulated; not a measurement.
{"formula": "Fr4NpF10", "space_group": "I4/m", "property": "band gap", "method": {"name": "HSE06, without phonons or spin–orbit coupling", "program": "dft", "known_error": "We have no test on such magnets, and in our tests on four magnetic dioxides of actinides HSE06 missed the measured gap by 0.3 eV on average."}, "notes": ["Spin–orbit coupling, which is left out, splits a partly filled f shell, and may change this gap markedly.", "Coordinates of k are in the reciprocal axes of the conventional cell.", "The remaining notes are on the crystal's structure and ground state.", "Nearly all the compounds of Fr from which the hull is built are copies of like elements' compounds, so a missing competing phase is likelier than usual.", "A partly filled 5f shell has several states in r²SCAN, and a calculation can end in one that is up to 0.1 eV per atom above the lowest, with another gap and another ranking of the magnetic orders.", "The ground state's moments on neptunium are the spins alone, without the orbital moments that spin–orbit coupling brings. The real moments on neptunium, and their order, may be quite different, or they may vanish.", "r²SCAN puts the filled 5f levels of neptunium too high and the empty ones too low, so the real gap may be much wider than r²SCAN's, as it was by 1.5 to 2 eV in our tests of three dioxides.", "r²SCAN can choose the wrong magnetic order, or give one to a crystal that really has none."], "caution": "The crystal's structure or ground state is in some doubt; see the notes after the results.", "structure": {"cell": {"a": 10.389, "c": 6.904}, "sites": [["Fr", "8h", 0.1966, 0.4046, 0], ["Np", "2a", 0, 0, 0], ["F", "4d", 0, 0.5, 0.25], ["F", "16i", 0.078, 0.1471, 0.1779]], "relaxed_in": "r²SCAN", "starting_structure": "a guess, made by putting other elements into another crystal's structure, with its cell estimated from like compounds, by learned potentials and a fit to DFT's volumes"}, "values": {"band_gap_eV": 1.75, "gap_type": "direct", "valence_top_at": "Γ", "conduction_bottom_at": "Γ", "least_direct_gap_eV": 1.75, "band_gap_with_spin_orbit_eV": null}, "ground_state": {"method": "r²SCAN", "program": "dft", "energy_above_hull_meV_per_atom": 0, "band_gap_eV": 0.53, "band_gap_with_spin_orbit_eV": 0.36, "magnetic_order": "ferromagnetic", "kind_of_order_is_decided_in_this_method": false}, "notes_on_the_results": {"notes": ["Both edges belong to the majority spin.", "The valence bands are as high at the zone-boundary point k = (0.5, 0.5, 0), to within 0.01 eV.", "The conduction bands are as low at the zone-boundary point k = (0.5, 0, 0.5), to within 0.01 eV.", "HSE06 with spin–orbit coupling isn't set up here for magnets. The change that the coupling makes in r²SCAN would leave a gap of 1.58 eV, but what it does to this partly filled shell there needn't hold in HSE06.", "The remaining notes are on the crystal's structure and ground state.", "The magnetic order is undecided, since the lowest states are too close to rank with confidence."]}, "run_times": {"this_property": ["HSE06 single point with band energies, 2 runs (15 atoms, 3×3×3 k-mesh, bands at 7 k-points, spin-polarised): 13 to 17 min each on 32 vCPUs (Intel Xeon).", "PBEsol+U single point, 2 runs (15 atoms, 12 k-points, spin-polarised): 37 to 38 s each on 4 vCPUs (Intel Xeon).", "PBEsol+U search for the lowest filling of the orbitals (15 atoms, 12 k-points, spin-polarised, light settings): 4.3 min on 4 vCPUs (Intel Xeon).", "Together these used 16 vCPU-hours."]}}